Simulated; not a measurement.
{"formula": "Ca3(BO3)2", "space_group": "P-1", "property": "band gap under pressure", "method": {"name": "r²SCAN, from cells of slightly less and more volume with the shape and atoms relaxed, at 0 K", "program": "dft", "known_error": "In our tests of r²SCAN on nine mostly stiff crystals without moments, the gap's dE/d ln V was on average 1.0 eV from the measured one and its dE/dP 7 meV per GPa, though a soft crystal's error per GPa can be many times that."}, "notes": ["The remaining notes are on the crystal's structure and ground state.", "The gap in r²SCAN is typically 20 to 30% too narrow, by our tests."], "structure": {"cell": {"a": 4.981, "b": 5.34, "c": 6.057, "alpha": 112.2, "beta": 93.64, "gamma": 116.71}, "sites": [["Ca", "1a", 0, 0, 0], ["Ca", "2i", 0.2618, 0.4307, 0.6716], ["B", "2i", 0.3293, 0.7713, 0.2524], ["O", "2i", 0.2061, 0.9653, 0.3248], ["O", "2i", 0.2073, 0.5139, 0.3063], ["O", "2i", 0.4598, 0.1948, 0.8827]], "relaxed_in": "r²SCAN", "starting_structure": "a calculated one from the Alexandria database"}, "values": {"gap_slope_with_pressure_meV_per_GPa": 14.9, "gap_slope_with_log_volume_eV": -1.31, "least_direct_gap_slope_with_log_volume_eV": -1.31, "hydrostatic_bulk_modulus_GPa": 88.0}, "ground_state": {"method": "r²SCAN", "program": "dft", "energy_above_hull_meV_per_atom": 59, "band_gap_eV": 4.71, "magnetic_order": "none"}, "notes_on_the_results": {"notes": ["With 2% less and more volume (steps of 0.02 in ln V), and the shape and atoms relaxed, the pressure changes by +1.86 and −1.66 GPa, which is a bulk modulus of 88.0 GPa. Each 1% of volume changes a by 0.21%, b by 0.42% and c by 0.22%, and the angles too.", "The r²SCAN gap changes by +22 meV when squeezed and by −30 meV when stretched, so dE/d ln V is −1.31 eV and dE/dP is 14.9 meV per GPa.", "The gap stays direct, so the least direct gap has nearly the same slope.", "The remaining notes are on the crystal's structure and ground state.", "The crystal lies 59 meV per atom above another structure of this formula, a measured one (COD 9007607) in space group R-3c."]}, "run_times": {"this_property": ["r²SCAN relaxation in a fixed cell, 11 runs (11 atoms, 336 k-points): from 9 s (4 steps) to 36 s (5 steps) on 16 vCPUs, summing to 3.5 min.", "r²SCAN single point with band energies, 3 runs (11 atoms, 80 k-points, bands at 124 k-points): 6 s each on 16 vCPUs (Intel Xeon), summing to 18 s.", "Together these used 60 vCPU-minutes."]}}